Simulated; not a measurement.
{"formula": "BaGa2O3S", "space_group": "Imm2", "property": "spin–orbit splittings at the band edges", "method": {"name": "r²SCAN with spin–orbit coupling", "program": "dft", "known_error": "In our tests on 11 semiconductors with no atom heavier than tellurium, r²SCAN's split-off energies were typically 5% under the measured ones (in Carrier and Wei, arXiv:cond-mat/0403409), while its gaps are usually too narrow, and its spin splittings have had only one test against measurement (Sakano et al., arXiv:1205.3005)."}, "notes": ["The bands, and so the gap, were made self-consistent with spin–orbit coupling, with no atom moved.", "Coordinates of k are in the reciprocal axes of the conventional cell.", "The remaining notes are on the crystal's structure and ground state.", "The gap in r²SCAN is typically 20 to 30% too narrow, by our tests."], "structure": {"cell": {"a": 8.958, "b": 9.914, "c": 5.508}, "sites": [["Ba", "2a", 0, 0, 0], ["Ba", "2b", 0, 0.5, 0.3277], ["Ga", "8e", 0.195, 0.1878, 0.488], ["O", "4d", 0, 0.2013, 0.388], ["O", "8e", 0.2178, 0.1717, 0.8188], ["S", "4c", 0.3041, 0, 0.3302]], "relaxed_in": "r²SCAN", "starting_structure": "a calculated one, made by putting other elements into a structure from the Materials Project or the Crystallography Open Database and relaxing it with the learned potential PET-OMat"}, "values": {"r²SCAN_gap_without_the_coupling_eV": 3.59, "r²SCAN_gap_with_the_coupling_eV": 3.59, "valence_top_at": "near k = (0.65, 0.23, 0)", "conduction_bottom_at": "Γ", "valence_spin_splitting_meV": 3, "conduction_spin_splitting_meV": 0, "conduction_spin_splitting_coefficient_α_eV_Å": "under 0.05"}, "ground_state": {"method": "r²SCAN", "program": "dft", "energy_above_hull_meV_per_atom": 14, "magnetic_order": "none"}, "notes_on_the_results": {"notes": ["Without the coupling, neither edge is a threefold level that lies clear of the other bands, so no split-off energy is given.", "Spins at the valence edge: the band's two branches lie 3.0 meV apart. The edge lies 0.200 Å⁻¹ from the zone-boundary point k = (0.5, 0.5, 0), where time reversal makes them meet, and 11 meV higher than the band there. That is more than the splitting, so the edge has been moved by something else, and no Rashba coefficient describes it.", "Spins at the conduction edge: the band's two branches lie within 1 meV of each other. Near Γ they have no splitting that is linear in k, or one with a coefficient under 0.05 eV Å."]}, "run_times": {"this_property": ["r²SCAN+SOC single point with band energies (14 atoms, 45 k-points, with a search for the band edges): 5.0 min on 16 vCPUs (AMD EPYC)."]}}